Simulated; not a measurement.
{"formula": "DyCu2Ge2", "space_group": "I4/mmm", "property": "Bader charges", "method": {"name": "r²SCAN, with Bader's analysis of the density", "program": "our DFT code", "known_error": "In our tests on ten compounds of lanthanides with 4f in the core, our DFT code's charge on the lanthanide was 0.03 to 0.08 e higher than VASP's, and no other element's differed by more."}, "notes": ["A Bader charge is not an oxidation state: in a salt it's usually smaller, and in an alloy it also counts how the atoms share the space.", "Our own script averages the atoms' charges, and gives any maximum of the density on a bond between two like atoms of a non-metal or metalloid to those atoms.", "Electrons between the atoms, as in an electride, count as an atom's unless the density has a maximum there.", "The remaining notes are on the crystal's structure and ground state.", "Dy is calculated as trivalent, with its 4f electrons held in the core, so their moment and levels are left out. Its PAW file is pslibrary's, regenerated with an added f projector that was set by agreement with VASP."], "values": {"mean_charges_e": {"Dy": 1.62, "Cu": -0.15, "Ge": -0.66}, "mean_basin_volumes_Å3": {"Dy": 16.8, "Cu": 13.9, "Ge": 19.1}}, "structure": {"cell": {"a": 4.023, "c": 10.241}, "sites": [["Dy", "2a", 0, 0, 0], ["Cu", "4d", 0, 0.5, 0.25], ["Ge", "4e", 0, 0, 0.3807]], "relaxed_in": "r²SCAN", "starting_structure": "a calculated one from the Materials Project"}, "ground_state": {"method": "r²SCAN", "program": "our DFT code", "energy_above_hull_meV_per_atom": 0, "magnetic_order_without_4f_moments": "none"}, "run_times": {"this_property": ["Our DFT code, r²SCAN single point with Bader charges (5 atoms, 1,125 k-points): 17 s on 4 vCPUs (AMD EPYC)."]}}